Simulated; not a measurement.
{"formula": "Li4As2O7", "space_group": "P-1", "property": "Seebeck coefficient against doping and temperature", "of": {"carriers": "holes"}, "method": {"name": "Boltzmann equation at a constant relaxation time, on r²SCAN's bands with spin–orbit coupling", "program": "The DFT code and BoltzTraP2 26.3.1", "known_error": "In our only tests with gaps over 1 eV in r²SCAN, on three oxides and TiCoSb, whose gaps reach 2.2 eV, it fell short of all 14 measured coefficients, typically by a third."}, "notes": ["BoltzTraP2 interpolated the bands from 131 k-points that symmetry leaves distinct, and misses further points near the edges by about 3 meV.", "Each mass is that of one parabolic band with as many holes and the same conductivity or Seebeck coefficient.", "The values without an axis are for grains of all orientations side by side. In so low a symmetry the axes are the conductivity's principal ones, which are found anew at each doping and temperature.", "While one sign of carrier conducts, the coefficient depends on how the relaxation time changes with energy, and not on its length. The second set of values has scattering in proportion to the density of states, which in doped crystals missed measurements by more, nearly always falling short, and sometimes had the wrong sign.", "Doping only moves the Fermi level in the static crystal's bands, which is crude at 10²¹ per cm³. Phonon drag and polarons are left out, and whether the crystal can be so doped or so heated isn't calculated.", "The remaining notes are on the crystal's structure and ground state.", "The gap in r²SCAN is typically 20 to 30% too narrow, by our tests."], "caution": "Some of these results are doubtful; see the notes after them.", "values": {"net_doping_per_cm3": [1e+18, 1e+19, 1e+20, 1e+21], "seebeck_coefficient_microvolt_per_K": {"300 K": [719, 521, 324, 135], "600 K": [781, 583, 384, 186], "900 K": [814, 615, 417, 218]}, "seebeck_coefficient_with_scattering_by_density_of_states_microvolt_per_K": {"300 K": [662, 463, 268, 92], "600 K": [745, 546, 349, 154], "900 K": [786, 588, 390, 192]}, "seebeck_coefficient_by_axis_microvolt_per_K": {"best conducting": {"300 K": [713, 515, 318, 130], "600 K": [776, 578, 380, 182], "900 K": [807, 609, 410, 210]}, "second": {"300 K": [740, 541, 344, 148], "600 K": [790, 591, 393, 193], "900 K": [818, 620, 421, 222]}, "third": {"300 K": [704, 505, 309, 129], "600 K": [790, 592, 394, 202], "900 K": [850, 652, 454, 260]}}, "conductivity_over_relaxation_time_1e18_per_ohm_m_s": {"300 K": [0.0042, 0.042, 0.41, 3.4], "600 K": [0.0024, 0.024, 0.24, 2.1], "900 K": [0.0016, 0.016, 0.16, 1.4]}, "conductivity_over_relaxation_time_by_axis_1e18_per_ohm_m_s": {"best conducting": {"300 K": [0.0084, 0.084, 0.82, 6.5], "600 K": [0.0047, 0.047, 0.46, 4.0], "900 K": [0.003, 0.03, 0.3, 2.7]}, "second": {"300 K": [0.0032, 0.032, 0.32, 2.8], "600 K": [0.0021, 0.021, 0.21, 1.9], "900 K": [0.0014, 0.014, 0.14, 1.3]}, "third": {"300 K": [0.00095, 0.0095, 0.091, 0.68], "600 K": [0.00053, 0.0053, 0.052, 0.46], "900 K": [0.00039, 0.0039, 0.038, 0.36]}}, "fermi_level_below_the_valence_band_top_eV": {"300 K": [-0.16, -0.1, -0.04, 0.03], "600 K": [-0.38, -0.26, -0.14, -0.02], "900 K": [-0.62, -0.44, -0.27, -0.08]}, "conductivity_mass_in_electron_masses": {"300 K": [6.7, 6.7, 6.9, 8.4], "600 K": [12, 12, 12, 13], "900 K": [18, 18, 18, 20]}, "seebeck_mass_in_electron_masses": {"300 K": [5.8, 5.8, 5.7, 5.3], "600 K": [4.6, 4.6, 4.6, 4.3], "900 K": [4.0, 4.0, 4.0, 3.7]}, "highest_power_factor_over_relaxation_time_1e10_W_per_m_K2_s": {"300 K": 6.7, "600 K": 7.4, "900 K": 6.9}, "doping_at_that_power_factor_per_cm3": {"300 K": 5e+20, "600 K": 9e+20, "900 K": 1e+21}, "seebeck_coefficient_at_that_power_factor_microvolt_per_K": {"300 K": 183, "600 K": 193, "900 K": 218}, "gap_of_these_bands_eV": 4.73}, "structure": {"cell": {"a": 5.272, "b": 7.855, "c": 8.142, "alpha": 63.48, "beta": 89.63, "gamma": 89.53}, "sites": [["Li", "2i", 0.1827, 0.3669, 0.0193], ["Li", "2i", 0.1898, 0.5245, 0.5963], ["Li", "2i", 0.3113, 0.2375, 0.4552], ["Li", "2i", 0.3145, 0.8173, 0.7463], ["As", "2i", 0.1821, 0.945, 0.3235], ["As", "2i", 0.3193, 0.6512, 0.1756], ["O", "2i", 0.1303, 0.052, 0.6528], ["O", "2i", 0.1786, 0.4944, 0.3702], ["O", "2i", 0.1923, 0.6374, 0.9935], ["O", "2i", 0.2459, 0.8821, 0.1443], ["O", "2i", 0.3108, 0.1618, 0.2495], ["O", "2i", 0.3234, 0.7793, 0.5123], ["O", "2i", 0.3682, 0.3776, 0.814]], "relaxed_in": "r²SCAN", "starting_structure": "a calculated one from the Materials Cloud three-dimensional crystals database, as copied in the data set Massive Atomic Diversity"}, "ground_state": {"method": "r²SCAN", "program": "dft", "energy_above_hull_meV_per_atom": 8, "magnetic_order": "none"}, "notes_on_the_results": {"notes": ["The holes are so heavy that they may hop rather than move in bands, which the calculation assumes.", "The bands have a gap of 4.73 eV, against a gap of 4.73 eV without spin–orbit coupling.", "Within 0.3 eV of their top, the valence bands have maxima at the zone-boundary point k = (0, 0.5, 0.5) (one valley), at the zone-boundary point k = (0.5, 0, 0) (one valley, 0.25 eV lower), at Γ (one valley, 0.28 eV lower) and at the zone-boundary point k = (0, 0.5, 0.5) (one valley, 0.28 eV lower). Here k is in the reciprocal axes of the conventional cell. Valleys with a barrier of under 15 meV between them count as one.", "The highest power factor is sought among the dopings of 10¹⁷ to 10²¹ per cm³ that give the coefficient the carriers' own sign, and leave the Fermi level within 0.5 eV of the gap. At 900 K it is still rising at one of those limits."]}, "run_times": {"this_property": ["r²SCAN+SOC single point with band energies, 3 runs (26 atoms, 36 k-points): from 18 s (bands at 7 k-points) to 52 s (bands at 93 k-points) on 16 vCPUs (AMD EPYC), summing to 1.9 min.", "BoltzTraP2, band interpolation and Boltzmann transport (26 atoms, 18 bands, 131 irreducible k-points): 7 s on 4 vCPUs (Intel Xeon).", "BoltzTraP2, band interpolation and search for valleys (26 atoms, 18 bands, 131 irreducible k-points): 3 s on 4 vCPUs (Intel Xeon).", "Together these used 31 vCPU-minutes."]}}